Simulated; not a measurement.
{"formula": "C4H8O8V", "space_group": "Aea2", "property": "effective masses", "method": {"name": "r²SCAN+U+rVV10 without spin–orbit coupling or phonons, as the bare bands' conductivity masses, averaged over each edge's carriers at 300 K", "program": "The DFT code and BoltzTraP2 26.3.1"}, "notes": ["A carrier's mass is the harmonic mean over directions.", "The distance to the next band is the least at one k-point, among the states within 0.1 eV of the edge.", "A density-of-states mass is that of one band with both spins which would hold as many carriers.", "The moments are held in their order, which a real crystal may have lost at 300 K. Another order, even of nearly the same energy, can halve or double a heavy mass.", "Values are capped at 50 mₑ. A heavier mass is only rough, and the interpolation's noise can make it far too light.", "These masses can depend strongly on the U, and with the same U two codes differed by a quarter in one of our tests. Real carriers in such a crystal may hop as small polarons, which are left out.", "Coordinates of k are in the reciprocal axes of the conventional cell.", "The remaining notes are on the crystal's structure and ground state.", "r²SCAN+U+rVV10 can choose the wrong magnetic order, or give one to a crystal that really has none.", "A U can give moments to a compound with one d electron that really has none, as it does the metal SrVO₃, and VO₂, whose ions really pair."], "caution": "Some of these results are doubtful; see the notes after them.", "values": {"electron_mass_mₑ": "over 50", "electron_masses_by_direction_mₑ": {"along c": "over 50", "along b": "over 50", "along a": "over 50"}, "electron_density_of_states_mass_mₑ": 18, "effective_density_of_conduction_states_at_300_K_per_cm3": 1.9e+21, "conduction_bottom_at": "zone-boundary point k = (0.5, 1, 0)", "distance_to_the_next_conduction_band_of_its_spin_eV": 0.0, "distance_to_the_conduction_bottom_of_the_other_spin_eV": 0.71, "hole_mass_mₑ": "over 50", "hole_masses_by_direction_mₑ": {"along b": 48, "along c": "over 50", "along a": "over 50"}, "hole_density_of_states_mass_mₑ": 14, "effective_density_of_valence_states_at_300_K_per_cm3": 1.3e+21, "valence_top_at": "Γ", "distance_to_the_next_valence_band_of_its_spin_eV": 0.0, "distance_to_the_valence_top_of_the_other_spin_eV": 1.6}, "structure": {"cell": {"a": 8.628, "b": 10.851, "c": 8.475}, "sites": [["V", "4a", 0, 0, -0.0052], ["H", "8b", 0.0142, 0.1523, 0.4019], ["H", "8b", 0.1588, 0.4368, 0.9187], ["H", "8b", 0.2254, 0.15, 0.1075], ["H", "8b", 0.2081, 0.1592, 0.9199], ["C", "8b", 0.0716, 0.4022, 0.8367], ["C", "8b", 0.1457, 0.3233, 0.7109], ["O", "4a", 0, 0, 0.2528], ["O", "4a", 0, 0, 0.8073], ["O", "8b", 0.1231, 0.3526, 0.5673], ["O", "8b", 0.1985, 0.1017, 0.0105], ["O", "8b", 0.2253, 0.2328, 0.7522]], "relaxed_in": "r²SCAN+U+rVV10 (U = 1 eV on V)", "starting_structure": "a measured one from the Crystallography Open Database"}, "ground_state": {"method": "r²SCAN+U+rVV10", "program": "dft", "energy_above_hull_meV_per_atom": 124, "magnetic_order": "ferromagnetic", "kind_of_order_is_decided_in_this_method": false}, "notes_on_the_results": {"notes": ["Electrons, whose edge lies at the zone-boundary point k = (0.5, 1, 0): 53 mₑ along c, 140 along b and 170 along a, with a harmonic mean of 93. Their density-of-states mass, that of one band with both spins which would hold as many carriers as all their valleys do, is 18.2 mₑ. Two bands of one spin meet at the edge, to within 5 meV. The other spin's edge lies about 0.71 eV higher.", "Holes, whose edge lies at Γ: 48.0 mₑ along b, 100 along c and 190 along a, with a harmonic mean of 83. Their density-of-states mass, that of one band with both spins which would hold as many carriers as all their valleys do, is 14.3 mₑ. At the edge's own wavevector, the next band of its spin lies 0.03 eV lower. Among the states within 0.1 eV of the edge, that vertical distance falls to zero. The other spin's edge lies about 1.60 eV lower.", "A check of the slopes at some points suggests that the interpolation makes the holes about 9% too heavy.", "The remaining notes are on the crystal's structure and ground state.", "The magnetic order is undecided, since the lowest states are too close to rank with confidence."], "on_the_method": {"known_error": "We have no test on magnets or on crystals of molecules or on bands as narrow as its electrons' and holes', whose masses depend strongly on the functional and the U, and whose real carriers often hop as small polarons."}}, "run_times": {"this_property": ["r²SCAN+U+rVV10 single point with band energies, 5 runs (42 atoms, 128 k-points, spin-polarised): from 24 s (bands at 32 k-points) to 3.3 min (bands at 320 k-points) on 16 vCPUs, summing to 8.2 min.", "BoltzTraP2, band interpolation and Boltzmann transport (42 atoms, 6 bands, 36 irreducible k-points): 5 s on 4 vCPUs (AMD EPYC).", "Together these used 2.2 vCPU-hours."]}}